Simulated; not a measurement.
{"formula": "W2Co3Ni3", "space_group": "R32", "property": "magnetic ground state among collinear orders", "method": {"name": "r²SCAN", "program": "dft", "known_error": "On metals of V to Ni other than oxides and halides in our tests, it told rightly whether a magnet has a net moment or is an antiferromagnet in 82 of 96, made strong magnets' net moments 14% too large on average, and gave moments to 13 of 22 that have no magnetic order. Its competing phases and elements may have used any of our builds. Put on one zero, their energies agreed within 0.13 meV per atom in nine of ten, but about one magnetic run in fifty ended in another state."}, "notes": ["The moments are spins alone, and a site's is that within a sphere whose radius is about 0.4 of its atom's shortest bond.", "The values with spin–orbit coupling rest on a further run, with no atom moved and the spins started along c. All the others leave it out.", "r²SCAN puts the magnetic metals Cr, Fe and Co too low in energy beside many of their compounds, so one that has been made can seem unstable, most of all where that element is among its competing phases.", "Plain r²SCAN's moments in the antiferromagnetic metals that we tested were about right where the measured ones are large, but 1 to 2 μB too high where those are about 2 μB or less. Plain r²SCAN also gives moments, small or large, to many metals that have no magnetic order."], "caution": "Some of these results are doubtful; see the notes after them.", "structure": {"cell": {"a": 6.7, "c": 7.218}, "sites": [["W", "6c", 0, 0, 0.218], ["Co", "9d", 0.2984, 0, 0], ["Ni", "9e", 0.754, 0, 0.5]], "relaxed_in": "r²SCAN", "starting_structure": "a calculated one from the Alexandria database"}, "values": {"magnetic_order": "antiferromagnetic", "kind_of_order_is_decided_in_this_method": true, "net_moment_μB_per_formula_unit": 0.0, "site_moments_μB": {"Co": [0.8, -0.8, 0.63, -0.63], "Ni": [0.06, -0.06, 0.0]}, "with_spin_orbit": {"sizes_of_spin_moments_μB": {"Co": {"from": 0.62, "to": 0.8}}}, "without_it_on_the_same_k_points": {"sizes_of_spin_moments_μB": {"Co": {"from": 0.64, "to": 0.81}}}, "list_of_orders": [{"order": "the ground state's order (spins opposed in 1/3 of the Co–Co pairs at 2.43 Å, 2/3 at 3.47 Å and all at 4.55 Å)", "energy_meV_per_magnetic_atom": -5.2}, {"order": "spins opposed in none of the Co–Co pairs at 2.43 Å, 2/3 at 3.47 Å and 2/3 at 4.55 Å", "energy_meV_per_magnetic_atom": -0.9}, {"order": "spins opposed in 1/3 of the Co–Co pairs at 4.55 Å (0.4 μB on only 1/3 of the Co)", "energy_meV_per_magnetic_atom": -0.4}, {"order": "no moments", "energy_meV_per_magnetic_atom": 0}]}, "ground_state": {"method": "r²SCAN", "program": "dft", "energy_above_hull_meV_per_atom": 153}, "notes_on_the_results": {"notes": ["By their coarse meshes of k-points, the list's energies can be several meV off.", "Spins are opposed in 1/3 of the Co–Co pairs at 2.44 Å and in 2/3 at 3.46 Å. DFT often gives a metal weak moments that the real one lacks, so this one's may not be real.", "This is the lowest state found from eight collinear starts. The list's distances and energies, per Co, are from rougher runs with fewer k-points, on the structure relaxed from parallel spins. With the two compared states relaxed and with the full k-points, this state lies 7.0 meV per Co below the state without moments.", "In its magnetic order, a distortion strains the crystal by up to 0.8% and shifts atoms by up to 0.03 Å, which is averaged out in the structure that is given."]}}